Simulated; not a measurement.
{"material": "amorphous SiO₂/largely crystalline HfO₂ with an oxide layer of 75% Al and 25% Ac", "family": "dipole layers between amorphous silica and largely crystalline hafnia", "design": {"dopant": "Ac", "codopant": "Al", "share": 75}, "added_cations_1e14_per_cm2": {"Ac": 1.81, "Al": 5.44}, "method": "Learned potentials made this structure. NEP89 quenched the two films, and PET-MAD relaxed them, and then, with every mass set to 25 u, melted the middle of the stack at 5000 K, held it at 3200 K for 4.5 ps, cooled it to 1400 K in 9 ps and then to 100 K, and relaxed it. r²SCAN at 500 eV (PAW, Γ point, dipole correction) then relaxed it for up to 12 steps, towards 0.12 eV/Å. Atoms tagged 0 stayed where the potentials put them, and those tagged 2 moved as one body. The undoped stacks' and crystalline oxides' values were calculated beforehand in the DFT code, with the same PAW files. A threshold shift is the vacuum step of a blank, which is the same stack with a layer of HfO₂, less this stack's.", "check_against_measurements": "This method missed its check: for six elements, differences between mean shifts were 0.32 V off, where 0.25 was allowed and predicting no change gives 0.44. That supports a large change's direction, and not its size. The other quantities are unchecked. No measured shift was compared for Ac. Measured with Al alone, in other stacks: +40 mV for each 10¹⁴/cm² (Suarez-Segovia et al., IEEE Electron Device Letters), and +0.12 V for 0.56 nm of its oxide (Zheng et al., IEEE Transactions on Electron Devices, 2022).", "limits": "There is no silicon channel, gate metal or fixed charge, and the layer was put at the interface by hand. The potentials have no explicit long-range electrostatics. PET-MAD's energies favour large dipoles more than r²SCAN's do, so it probably exaggerates differences between layers. The slab's free faces can set its gap. The melt's height is fixed by an assumed volume for each oxide, which the added thickness mostly repeats.", "note": "This is one small glass. Its step scatters from glass to glass by 0.6 to 1.2 V, depending on the layer, so only the mean of many is a prediction. A state's shares are as the DFT code divides it among the atoms, and another division would give other shares.", "zero_of_the_shifts": "The blank only adds HfO₂ to HfO₂, which should shift nothing, yet its vacuum step lies 0.26 ± 0.05 V from that of the stack with no layer, for an unknown cause. So the zero of these shifts is unsure by about that much, and those from the blank were mostly more negative than the measured ones. This layer's mean shift is negative from the blank and positive from the stack with no layer, so the calculation doesn't show which way it moves a threshold.", "threshold_shift_of_all_cells_V": {"mean": -0.082, "standard_error": 0.082, "cells": 128, "mean_from_the_stack_with_no_layer": 0.183}, "r2SCAN": {"vacuum_step_hafnia_less_silica_eV": -0.903, "slab_gap_eV": 4.407, "highest_filled_state_shares": {"O": 0.95, "Si": 0.0, "Hf": 0.04, "Ac": 0.0, "Al": 0.0}, "lowest_empty_state_shares": {"O": 0.41, "Si": 0.0, "Hf": 0.57, "Ac": 0.01, "Al": 0.01}, "threshold_shift_V": -0.386, "largest_force_left_eV_per_angstrom": 0.099, "dopants": {"Ac": {"effective_coordination_number": 5.83, "oxygen_bond_angstrom": 2.574, "share_of_its_oxygens_on_Si": 0.43, "share_of_its_oxygens_on_Hf": 0.5}, "Al": {"effective_coordination_number": 4.08, "oxygen_bond_angstrom": 1.774, "share_of_its_oxygens_on_Si": 0.4, "share_of_its_oxygens_on_Hf": 0.5}}, "Si_O_Si_bridges": 42, "oxygens_on_one_Si": 12, "O_O_bonds": 0}, "structure_from_the_learned_potentials": {"cell_angstrom": [10.5, 10.5, 28.0], "elements": "O O O Si O Si Si Si Si O O O Si O O Si O O Si O Si O O Si O Si O Si O Si O O O O O Si O O Si O Si O O O O O O Si O O O O O O O Si O Si Si Si Si O Si O O O O O Si O O O O Hf O Hf Hf O O O O O O O O O Hf Hf O O O Hf O Hf O O O O Hf O Hf O O O Hf O Hf Hf O O O O Hf Hf Hf O Hf Hf O Hf O O O Hf Hf Hf O O O Hf O Hf O O O O O O O O Hf O O O Ac O O Al Al Al O O Al Al Al O Ac O O O O O O O", "tags": "10100111100101111100001100001000111111010101001000010001111010110101010022122122122221112121112222212211211121221221111211112212122111212111122211111111111111111111", "positions_angstrom": [[2.66, 5.3, 10.376], [8.64, 5.703, 7.5], [4.4, 9.707, 7.849], [5.654, 4.928, 6.69], [6.681, 10.021, 8.8], [5.34, 0.346, 8.549], [2.855, 4.783, 18.07], [2.93, 4.69, 11.894], [1.573, 4.809, 9.232], [6.353, 4.644, 8.137], [8.553, 8.902, 7.382], [2.331, 3.184, 11.824], [1.719, 0.686, 8.481], [6.778, 3.692, 11.659], [8.238, 6.063, 11.786], [9.235, 9.894, 11.45], [4.672, 0.858, 9.95], [8.648, 0.659, 12.307], [2.967, 1.622, 5.912], [2.766, 3.223, 5.601], [8.082, 9.222, 8.879], [2.188, 3.916, 7.97], [7.811, 7.78, 9.658], [1.145, 2.619, 10.899], [8.873, 7.211, 5.353], [7.969, 4.474, 8.347], [9.904, 9.843, 5.341], [2.728, 4.519, 6.554], [9.205, 3.746, 12.491], [0.227, 0.651, 5.882], [0.451, 7.987, 6.722], [4.494, 1.259, 5.418], [9.813, 3.526, 16.743], [9.077, 10.054, 9.838], [8.42, 4.387, 9.865], [3.354, 8.811, 8.708], [1.584, 1.659, 9.712], [8.175, 8.726, 12.021], [8.563, 2.838, 5.959], [2.899, 0.371, 11.943], [8.208, 5.837, 5.929], [4.474, 4.447, 12.22], [2.876, 1.287, 7.506], [5.151, 1.78, 12.422], [8.455, 3.114, 7.573], [5.592, 3.574, 5.825], [2.242, 5.501, 13.125], [9.53, 8.482, 6.168], [0.432, 0.506, 7.497], [6.58, 5.996, 5.882], [1.726, 0.815, 5.22], [2.109, 9.759, 9.109], [4.114, 5.325, 6.816], [0.811, 6.047, 8.509], [7.326, 1.817, 5.544], [7.554, 7.428, 11.224], [5.25, 9.769, 11.978], [4.41, 0.638, 11.539], [4.668, 8.261, 11.528], [1.43, 6.865, 7.257], [5.571, 3.354, 12.678], [1.761, 5.754, 6.106], [8.17, 4.452, 11.459], [0.527, 3.898, 10.101], [8.563, 4.352, 5.273], [4.329, 4.811, 18.762], [5.712, 1.647, 7.657], [4.145, 8.304, 10.011], [5.797, 2.002, 6.086], [0.227, 9.434, 11.759], [2.737, 7.598, 7.887], [9.898, 2.016, 5.578], [8.263, 3.148, 20.967], [9.737, 10.147, 22.351], [0.35, 1.63, 11.902], [9.738, 3.147, 22.352], [1.899, 8.397, 21.248], [7.766, 6.743, 17.554], [0.532, 4.895, 22.719], [3.012, 6.647, 20.964], [2.45, 6.016, 17.126], [5.733, 6.649, 20.77], [8.591, 1.398, 22.78], [3.34, 4.897, 22.778], [8.261, 6.65, 20.968], [7.401, 2.828, 17.289], [5.824, 3.189, 18.572], [0.22, 8.905, 15.33], [0.532, 8.398, 22.722], [9.731, 5.011, 18.67], [5.732, 10.148, 20.771], [5.733, 10.393, 18.586], [3.91, 9.781, 17.85], [10.468, 6.89, 18.714], [0.486, 3.146, 20.764], [5.78, 1.397, 22.727], [3.014, 3.148, 20.963], [8.592, 8.4, 22.78], [4.486, 3.146, 22.354], [4.607, 1.716, 18.005], [7.15, 1.399, 21.255], [3.339, 1.398, 22.777], [0.883, 7.488, 14.097], [6.018, 3.43, 14.205], [7.151, 4.898, 21.254], [1.574, 9.696, 16.872], [5.948, 6.476, 18.569], [0.222, 10.249, 18.579], [0.483, 10.146, 20.765], [7.045, 4.814, 19.19], [0.484, 6.648, 20.765], [8.593, 4.9, 22.779], [7.984, 8.694, 16.982], [7.148, 8.399, 21.257], [1.902, 4.896, 21.248], [1.706, 1.267, 19.084], [2.766, 8.064, 17.309], [2.851, 1.069, 17.275], [8.123, 5.098, 15.276], [4.483, 10.147, 22.355], [0.172, 7.348, 16.734], [2.972, 1.441, 15.388], [1.664, 4.877, 19.199], [8.21, 4.712, 17.301], [1.9, 1.398, 21.248], [9.737, 6.648, 22.351], [1.629, 8.235, 19.053], [5.781, 4.897, 22.724], [2.381, 3.334, 17.47], [4.484, 6.646, 22.354], [5.736, 3.147, 20.77], [8.864, 1.564, 16.725], [6.282, 8.656, 15.647], [7.142, 0.092, 17.083], [3.339, 8.397, 22.776], [6.582, 8.511, 18.914], [0.532, 1.398, 22.719], [6.765, 1.463, 19.274], [3.288, 7.914, 15.241], [9.423, 8.58, 18.84], [0.48, 3.103, 18.474], [3.011, 10.148, 20.964], [8.26, 10.148, 20.967], [5.78, 8.397, 22.729], [10.393, 5.12, 14.535], [8.622, 1.518, 14.708], [6.045, 4.828, 16.937], [6.317, 4.873, 15.148], [5.011, 7.48, 15.55], [2.583, 7.16, 13.758], [9.632, 1.488, 18.726], [0.683, 1.537, 16.742], [1.28, 0.116, 12.425], [1.287, 1.597, 15.05], [9.544, 2.08, 13.19], [5.991, 7.336, 11.601], [7.048, 10.234, 13.996], [5.372, 6.165, 14.556], [8.771, 8.68, 15.006], [3.507, 7.852, 12.5], [9.565, 10.069, 16.843], [4.686, 7.303, 17.319], [0.86, 0.078, 14.159], [0.412, 2.825, 14.194]]}, "structure_after_r2SCAN": {"cell_angstrom": [10.5, 10.5, 28.0], "elements": "O O O Si O Si Si Si Si O O O Si O O Si O O Si O Si O O Si O Si O Si O Si O O O O O Si O O Si O Si O O O O O O Si O O O O O O O Si O Si Si Si Si O Si O O O O O Si O O O O Hf O Hf Hf O O O O O O O O O Hf Hf O O O Hf O Hf O O O O Hf O Hf O O O Hf O Hf Hf O O O O Hf Hf Hf O Hf Hf O Hf O O O Hf Hf Hf O O O Hf O Hf O O O O O O O O Hf O O O Ac O O Al Al Al O O Al Al Al O Ac O O O O O O O", "tags": "10100111100101111100001100001000111111010101001000010001111010110101010022122122122221112121112222212211211121221221111211112212122111212111122211111111111111111111", "positions_angstrom": [[2.64, 5.335, 10.354], [8.64, 5.703, 7.5], [4.397, 9.719, 7.816], [5.654, 4.928, 6.69], [6.681, 10.021, 8.8], [5.34, 0.342, 8.539], [2.867, 4.949, 18.018], [2.907, 4.741, 11.871], [1.569, 4.815, 9.223], [6.353, 4.644, 8.137], [8.553, 8.902, 7.382], [2.315, 3.228, 11.798], [1.719, 0.686, 8.481], [6.752, 3.722, 11.62], [8.212, 6.094, 11.787], [9.19, 9.937, 11.462], [4.658, 0.874, 9.921], [8.622, 0.72, 12.293], [2.967, 1.622, 5.912], [2.766, 3.223, 5.601], [8.082, 9.222, 8.879], [2.188, 3.916, 7.97], [7.817, 7.782, 9.653], [1.141, 2.64, 10.873], [8.873, 7.211, 5.353], [7.969, 4.474, 8.347], [9.904, 9.843, 5.341], [2.728, 4.519, 6.554], [9.187, 3.787, 12.446], [0.227, 0.651, 5.882], [0.451, 7.987, 6.722], [4.494, 1.259, 5.418], [9.81, 3.671, 16.655], [9.059, 10.075, 9.838], [8.426, 4.417, 9.856], [3.362, 8.82, 8.684], [1.589, 1.674, 9.695], [8.127, 8.772, 12.011], [8.563, 2.838, 5.959], [2.882, 0.419, 11.912], [8.208, 5.837, 5.929], [4.454, 4.501, 12.16], [2.876, 1.287, 7.506], [5.134, 1.827, 12.377], [8.455, 3.114, 7.573], [5.592, 3.574, 5.825], [2.228, 5.572, 13.09], [9.53, 8.482, 6.168], [0.432, 0.506, 7.497], [6.58, 5.996, 5.882], [1.726, 0.815, 5.22], [2.119, 9.763, 9.104], [4.114, 5.325, 6.816], [0.811, 6.047, 8.509], [7.326, 1.817, 5.544], [7.535, 7.465, 11.223], [5.228, 9.798, 11.944], [4.393, 0.669, 11.509], [4.665, 8.287, 11.492], [1.43, 6.865, 7.257], [5.535, 3.412, 12.634], [1.761, 5.754, 6.106], [8.14, 4.487, 11.438], [0.513, 3.908, 10.075], [8.563, 4.352, 5.273], [4.329, 4.977, 18.729], [5.712, 1.647, 7.657], [4.18, 8.322, 9.965], [5.797, 2.002, 6.086], [0.184, 9.479, 11.772], [2.737, 7.598, 7.887], [9.898, 2.016, 5.578], [8.241, 3.305, 20.896], [9.714, 10.304, 22.28], [0.33, 1.662, 11.859], [9.716, 3.304, 22.28], [1.877, 8.554, 21.177], [7.742, 6.887, 17.46], [0.51, 5.052, 22.648], [2.99, 6.804, 20.892], [2.465, 6.192, 17.09], [5.711, 6.806, 20.699], [8.569, 1.555, 22.709], [3.318, 5.054, 22.707], [8.239, 6.807, 20.896], [7.412, 2.972, 17.238], [5.817, 3.342, 18.504], [0.212, 9.037, 15.267], [0.509, 8.554, 22.651], [9.732, 5.159, 18.584], [5.71, 10.304, 20.699], [5.75, 10.548, 18.502], [3.916, 9.938, 17.797], [10.484, 7.028, 18.637], [0.464, 3.303, 20.692], [5.758, 1.554, 22.656], [2.992, 3.304, 20.892], [8.57, 8.556, 22.709], [4.464, 3.303, 22.282], [4.653, 1.858, 17.875], [7.127, 1.555, 21.184], [3.317, 1.555, 22.706], [0.884, 7.614, 14.035], [5.961, 3.517, 14.163], [7.129, 5.055, 21.182], [1.58, 9.844, 16.792], [5.951, 6.632, 18.506], [0.234, 10.383, 18.515], [0.461, 10.303, 20.693], [7.048, 4.967, 19.115], [0.462, 6.804, 20.694], [8.57, 5.057, 22.708], [7.993, 8.831, 16.896], [7.125, 8.555, 21.186], [1.879, 5.052, 21.177], [1.718, 1.408, 19.011], [2.784, 8.238, 17.247], [2.866, 1.221, 17.216], [8.055, 5.216, 15.198], [4.461, 10.304, 22.283], [0.158, 7.5, 16.664], [3.012, 1.558, 15.316], [1.657, 5.042, 19.128], [8.202, 4.856, 17.217], [1.878, 1.554, 21.176], [9.715, 6.804, 22.28], [1.63, 8.389, 18.982], [5.759, 5.053, 22.653], [2.416, 3.488, 17.431], [4.462, 6.803, 22.283], [5.713, 3.303, 20.698], [8.867, 1.703, 16.668], [6.273, 8.758, 15.597], [7.143, 0.238, 16.978], [3.317, 8.554, 22.705], [6.581, 8.668, 18.849], [0.509, 1.555, 22.648], [6.764, 1.615, 19.199], [3.286, 8.05, 15.17], [9.428, 8.709, 18.776], [0.481, 3.264, 18.381], [2.989, 10.304, 20.893], [8.238, 10.305, 20.896], [5.757, 8.554, 22.658], [10.327, 5.238, 14.368], [8.622, 1.656, 14.662], [6.018, 4.952, 16.872], [6.266, 4.98, 15.085], [5.001, 7.589, 15.492], [2.57, 7.243, 13.718], [9.659, 1.646, 18.648], [0.72, 1.703, 16.666], [1.261, 0.161, 12.392], [1.324, 1.734, 14.981], [9.551, 2.138, 13.16], [5.97, 7.344, 11.564], [6.921, 10.443, 14.001], [5.307, 6.263, 14.493], [8.764, 8.874, 14.95], [3.471, 7.896, 12.426], [9.586, 10.218, 16.8], [4.69, 7.454, 17.261], [0.876, 0.203, 14.123], [0.432, 2.922, 14.107]]}, "run_times": ["melt and quench of 2 cells with the learned potential PET-MAD, 64 runs (164 atoms): 2,962 to 7,570 s each on 4 vCPUs (AMD EPYC).", "r²SCAN relaxation, 128 runs (164 atoms): 256 to 1,338 s each on 16 vCPUs (AMD EPYC, Intel Xeon).", "HSE06 single point, 4 runs (164 atoms): 573 to 1,251 s each on 16 vCPUs (AMD EPYC, Intel Xeon)."]}